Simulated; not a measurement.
{"formula": "Sr5SnS6", "space_group": "C2/m", "property": "electronic permittivity and Born charges", "method": {"name": "HSE06 perturbation theory, with the ions held, on the structure from r²SCAN+rVV10", "program": "dft", "known_error": "In our tests of HSE06 on 19 crystals without moments, the electronic permittivity was typically 2% from the measured one, and at worst 35% too low."}, "notes": ["The indices and the reflectance, at normal incidence, hold well below the gap and above the vibrations, and the polarisability is by Clausius and Mossotti's relation. A single permittivity is a mean over directions, and the single index and the reflectance follow from the mean electronic permittivity. The principal indices are listed lowest first, and the birefringence is their spread.", "Tensors have x along a and y in the plane of a and b, and a Born tensor is that of the atom at its site's listed position, with a row for each direction of the field. An element's sites are numbered in the structure's order.", "The structure's stability wasn't tested in HSE06.", "The values leave out spin–orbit coupling.", "The remaining notes are on the crystal's structure and ground state.", "The gap in r²SCAN+rVV10 is typically 20 to 30% too narrow, by our tests."], "structure": {"cell": {"a": 7.336, "b": 12.705, "c": 7.334, "beta": 109.46}, "sites": [["Sr", "2a", 0, 0, 0], ["Sr", "4g", 0, 0.3346, 0], ["Sr", "4h", 0, 0.1669, 0.5], ["Sn", "2d", 0, 0.5, 0.5], ["S", "4i", 0.2512, 0, 0.7485], ["S", "8j", 0.2488, 0.3342, 0.7492]], "relaxed_in": "r²SCAN+rVV10", "starting_structure": "a calculated one from the Alexandria database"}, "values": {"electronic_permittivity": 5.06, "refractive_index": 2.25, "principal_refractive_indices": [2.247, 2.248, 2.25], "birefringence": 0.003, "reflectance_below_the_gap": 0.148, "electronic_polarisability_Å3_per_formula_unit": 44.2, "electronic_permittivity_tensor": [[5.06, 0, 0], [0, 5.05, 0], [0, 0, 5.05]], "born_charges_e": [{"site": "Sr1", "mean": 2.45, "tensor": [[2.66, 0, 0.01], [0, 2.0, 0], [0, 0, 2.7]]}, {"site": "Sr2", "mean": 2.45, "tensor": [[2.16, 0, -0.01], [0, 2.49, 0], [0, 0, 2.71]]}, {"site": "Sr3", "mean": 2.29, "tensor": [[2.47, 0, 0], [0, 2.47, 0], [0, 0, 1.93]]}, {"site": "Sn", "mean": 3.61, "tensor": [[3.65, 0, -0.01], [0, 3.62, 0], [0, 0, 3.57]]}, {"site": "S1", "mean": -2.6, "tensor": [[-2.94, 0, 0.5], [0, -2.26, 0], [0.48, 0, -2.59]]}, {"site": "S2", "mean": -2.59, "tensor": [[-2.42, 0.33, -0.25], [0.26, -2.76, 0.43], [-0.24, 0.42, -2.59]]}]}, "ground_state": {"method": "r²SCAN+rVV10", "program": "dft", "energy_above_hull_meV_per_atom": 31, "magnetic_order": "none"}, "run_times": {"this_property": ["HSE06 single point (12 atoms, 20 k-points): 16 s on 16 vCPUs (AMD EPYC).", "HSE06 DFPT permittivity and Born charges with their ground state (12 atoms, 20 k-points, further k-points of its own for the field's response): 59 s on 32 vCPUs (AMD EPYC).", "Together these used 36 vCPU-minutes."]}}